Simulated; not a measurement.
{"formula": "Sr5Mg2Zn", "space_group": "Pbam", "property": "magnetic ground state among collinear orders", "method": {"name": "r²SCAN", "program": "dft", "known_error": "On metals with no moment on V to Ni or in an f shell in our tests, it told rightly whether a magnet has a net moment or is an antiferromagnet in 4 of 7, gave moments to 7 of 18 that have no magnetic order, and made weak magnets' moments several times too large. Its competing phases and elements may have used any of our builds. Put on one zero, their energies agreed within 0.13 meV per atom in nine of ten, but about one magnetic run in fifty ended in another state."}, "notes": ["The moments are spins alone, and a site's is that within a sphere whose radius is about 0.4 of its atom's shortest bond."], "caution": "Some of these results are doubtful; see the notes after them.", "structure": {"cell": {"a": 7.555, "b": 14.415, "c": 5.819}, "sites": [["Sr", "2a", 0, 0, 0], ["Sr", "4g", 0.1176, 0.285, 0], ["Sr", "4h", 0.1678, 0.5966, 0.5], ["Mg", "4h", 0.1396, 0.8569, 0.5], ["Zn", "2c", 0, 0.5, 0]], "relaxed_in": "r²SCAN", "starting_structure": "a calculated one from the Alexandria database"}, "values": {"magnetic_order": "antiferromagnetic", "kind_of_order_is_decided_in_this_method": true, "net_moment_μB_per_formula_unit": 0.0, "site_moments_μB": {"Mg": [0.05, -0.05]}, "list_of_orders": [{"order": "the ground state's order", "energy_meV_per_magnetic_atom": -10.1}, {"order": "parallel spins", "energy_meV_per_magnetic_atom": 0}, {"order": "no moments", "energy_meV_per_magnetic_atom": 9.0}]}, "ground_state": {"method": "r²SCAN", "program": "dft", "energy_above_hull_meV_per_atom": 57}, "notes_on_the_results": {"notes": ["By their coarse meshes of k-points, the list's energies can be several meV off.", "Spins are opposed in all of the Mg–Mg pairs at 4.63 Å and in none at 4.88 Å. The spins form (010) layers 3.1 to 4.1 Å apart, two up and two down. Only some starts reach its moments, and DFT often gives such a metal moments that the real one lacks, so this one's may not be real.", "This is the lowest state found from seven collinear starts. The list's distances and energies, per Mg, are from rougher runs with fewer k-points, on the structure relaxed from parallel spins. With the two compared states relaxed and with the full k-points, this state lies 12.5 meV per Mg below parallel spins. Most of the moment lies outside the spheres of the atoms that count as magnetic, so these energies aren't couplings between those atoms' spins."]}}